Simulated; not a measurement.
{"formula": "Ag3ReCl2F6", "space_group": "C2/m", "property": "magnetic ordering temperature, exchange couplings and magnons", "method": {"name": "r²SCAN fit to collinear orders' energies, with a classical Monte Carlo", "program": "The DFT code and UppASD 6.0.2", "known_error": "On insulators in our tests, it came within a quarter of the measured ordering temperature for 8 of 17, and was mostly too high."}, "notes": ["The couplings are from the energies of collinear orders, with the relaxed crystal held. 10 runs were made, in cells of up to 24 atoms. The k-meshes have 48 points.", "They are fitted to E = −Σ J e·e over pairs of unit vectors, so a positive J favours parallel spins. There are 5 couplings, out to 8.8 Å, which take in those of longer bonds. They have as many terms as there are energies, so nothing tests the fit.", "The magnons are from linear spin-wave theory without anisotropy.", "The Curie–Weiss temperature is much rougher than an ordering temperature, and can have the wrong sign where couplings compete.", "A coupling's neighbours are the number of such pairs that an atom of its first site has, on average.", "With the same couplings, quantum spins S would have mean-field and Curie–Weiss temperatures (S + 1)/S times as large as these classical ones.", "The values leave out spin–orbit coupling.", "The remaining notes are on the crystal's structure and ground state.", "The magnetic orders were compared without spin–orbit coupling, which is strong on Re, and can change which is lowest.", "r²SCAN can choose the wrong magnetic order, or give one to a crystal that really has none."], "caution": "The crystal's structure or ground state is in some doubt; see the notes after the results.", "values": {"neel_temperature_K": 4.4, "mean_field_temperature_K": 6.5, "curie_weiss_temperature_K": -1.4, "model_keeps_the_order": true, "magnon_bandwidth_meV": 2.0, "fastest_magnon_speed_km_per_s": 0.82, "slowest_magnon_speed_km_per_s": 0.49, "mean_spins_with_what_they_induce_μB": {"Re": 2.0}, "chief_couplings": [{"pair": "Re–Re", "distance_Å": 4.51, "neighbours": 2, "spins": "opposed", "J_meV": -0.51}, {"pair": "Re–Re", "distance_Å": 7.0, "neighbours": 2, "spins": "parallel", "J_meV": 0.08}, {"pair": "Re–Re", "distance_Å": 7.59, "neighbours": 4, "spins": "parallel", "J_meV": 0.12}, {"pair": "Re–Re", "distance_Å": 8.33, "neighbours": 4, "spins": "opposed", "J_meV": 0.03}, {"pair": "Re–Re", "distance_Å": 8.77, "neighbours": 4, "spins": "opposed", "J_meV": -0.03}]}, "structure": {"cell": {"a": 13.47, "b": 7, "c": 4.514, "beta": 91.01}, "sites": [["Ag", "2a", 0, 0, 0], ["Ag", "4f", 0.25, 0.25, 0.5], ["Re", "2d", 0, 0.5, 0.5], ["Cl", "4i", 0.1789, 0, 0.1715], ["F", "4i", 0.3821, 0, 0.726], ["F", "8j", 0.0626, 0.3069, 0.7313]], "relaxed_in": "r²SCAN", "starting_structure": "a calculated one from the Alexandria database"}, "ground_state": {"method": "r²SCAN", "program": "dft", "energy_above_hull_meV_per_atom": 5, "magnetic_order": "antiferromagnetic"}, "notes_on_the_results": {"notes": ["All of one atom's couplings add up to: Re +1.69 meV. In such a sum each counts as positive where it favours this order. In the model, parallel spins lie 1.0 meV per spin above this order, with the structure held.", "In the model this order is stable against every small turn, so no spiral, canting or other order lies lower.", "The remaining notes are on the crystal's structure and ground state.", "Without a U, the gap in r²SCAN of a compound with moments on an open d shell can be several times too narrow."]}, "run_times": {"this_property": ["r²SCAN single point, 10 runs (24 atoms, 48 k-points, spin-polarised): 17 to 39 s each on 16 vCPUs (Intel Xeon), summing to 4.0 min.", "UppASD, classical Heisenberg Monte Carlo temperature scan with the model's ground state and spin waves (2 spins and 16 couplings per cell, supercells of some thousands of spins): 20 s on 16 vCPUs (AMD EPYC).", "Together these used 69 vCPU-minutes."]}}